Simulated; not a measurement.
{"formula": "GaCl4", "space_group": "C2/m", "property": "relaxed structure and formation energy", "method": {"name": "r²SCAN+rVV10", "program": "our DFT code", "known_error": "On crystals of molecules or chains in our tests, it missed measured formation enthalpies by 0.07 eV per atom and volumes by 3% on average. Its competing phases and elements may have used any of our builds. Put on one zero, their energies agreed within 0.13 meV per atom in nine of ten, but about one magnetic run in fifty ended in another state."}, "notes": ["DFT took every step of the relaxation. No distortion of lower symmetry was looked for, except any that an order of spins or orbitals brings, so the crystal may be unstable against one.", "The hull is built from a list of measured and predicted phases of these elements, in the same method. Most of those were relaxed by a learned potential and then loosely by DFT, which in a few left the potential's cell as it was.", "The cohesive energy is relative to free atoms, and not to free molecules.", "A label such as Cl1 counts that element's sites, in the structure's order.", "The formation energy is relative to α-Ga and Cl₂ molecules.", "In a crystal of molecules, the gap in r²SCAN+rVV10 was typically 35 to 45% narrower than by G₀W₀ in our tests."], "caution": "Some of these results are doubtful; see the notes after them.", "values": {"formation_energy_eV_per_atom": -1.129, "energy_above_hull_meV_per_atom": 6, "cohesive_energy_eV_per_atom": 2.78, "band_gap_eV": 3.22, "gap_is_direct": false, "least_direct_gap_eV": 3.26, "density_g_per_cm3": 2.52, "volume_Å3_per_atom": 27.87, "magnetic_order": "none", "dimensions_of_bonding": 0, "is_polar": false, "nearest_neighbours_Å": {"Cl–Cl": 2.01, "Ga–Cl": 2.11}, "neighbours": {"Ga": "4 Cl (1 at 2.11, 1 at 2.13 and 2 at 2.30 Å) [GaCl₄ tetrahedron, angles 90 to 123°]", "Cl1": "2 Ga at 2.30 Å (90° apart)", "Cl2": "1 Ga at 2.11 Å", "Cl3": "1 Ga at 2.13 Å", "Cl4": "1 Cl at 2.01 Å"}, "shortest_distances_of_other_pairs_Å": {"Ga–Ga": 3.25}, "lowest_mixture_of_other_formulas": [{"formula": "GaCl3", "space_group": "P2_1/c", "share_of_atoms": 0.8, "formation_energy_eV_per_atom": -1.366, "structure_is_by_analogy": true}, {"formula": "Cl2", "space_group": "Cmce", "share_of_atoms": 0.2, "formation_energy_eV_per_atom": -0.207, "structure_is_from": "the Materials Project"}], "energy_above_that_mixture_meV_per_atom": 6}, "structure": {"cell": {"a": 12.157, "b": 6.737, "c": 6.822, "beta": 94.01}, "sites": [["Ga", "4i", 0.1287, 0, 0.082], ["Cl", "4g", 0, 0.2422, 0], ["Cl", "4i", 0.1663, 0, 0.3886], ["Cl", "4i", 0.252, 0, 0.876], ["Cl", "4i", 0.418, 0, 0.4659]], "relaxed_in": "r²SCAN+rVV10", "before_relaxation": {"source": "a calculated one from the Open Quantum Materials Database", "space_group": "P-1", "cell": {"a": 6.427, "b": 7.138, "c": 7.668, "alpha": 89.09, "beta": 87.4, "gamma": 63.95}, "sites": [["Ga", "2i", 0.2169, 0.0739, 0.437], ["Cl", "2i", 0.0055, 0.1128, 0.6849], ["Cl", "2i", 0.1155, 0.3083, 0.2385], ["Cl", "2i", 0.3498, 0.5709, 0.9389], ["Cl", "2i", 0.4578, 0.2216, 0.5901]]}}, "repeats": [{"of": "relaxation and ground state", "report": ["VASP relaxed GaCl₄ again in r²SCAN+rVV10, from our DFT code's structure but with its own starting spins, with VASP's own PAW files and energies of the elements. Our DFT code's values are in brackets.", "It has space group C2/m, with a = 12.159 Å (12.157 Å), b = 6.733 Å (6.737 Å), c = 6.817 Å (6.822 Å), β = 93.98° (94.01°), and no atom shifted by more than 0.004 Å within the cell.", "Formation energy: −1.120 eV per atom (−1.129).", "Volume: 27.84 Å³ per atom (27.87).", "Gap: 3.26 eV (3.22)."], "run_times": {"this_calculation": ["The learned potential PET-OMat, finite-difference Hessian to precondition DFT's relaxation, 2 runs (10 atoms): 10 to 12 s each on 4 vCPUs (Intel Xeon)."]}}], "notes_on_the_results": {"notes": ["The crystal's relaxation began in space group P-1 with 10 atoms in the primitive cell, and ended within 0.03 Å of the higher symmetry of space group C2/m.", "Through its 4 Cl, Ga shares an edge with 1 Ga.", "The strongest bonds, judged by their lengths, form separate Ga₂Cl₆ and Cl₂ groups, and the shortest contact between those is Cl–Cl at 3.07 Å.", "Started from a learned potential's guess instead, DFT relaxes the crystal into another form, which isn't clearly lower.", "The GaCl₃ in the mixture lies 5 meV per atom below a measured form, which is in space group C2/m (COD 8103997).", "No other structure of this formula was found to lie lower.", "No moments survive from a start with parallel spins.", "The band gap is indirect, from Γ to a point near k = (0.38, 0, −0.01). At their nearest, the two edges' k-points lie 0.19 Å⁻¹ apart. The least direct gap lies at Γ. Here k is in the reciprocal axes of the conventional cell."]}, "run_times": {"relaxation_and_ground_state": ["The learned potential PET-MAD, first guess at the structure, which DFT may not use (10 atoms): 23 s on 4 vCPUs (AMD EPYC).", "Our DFT code, r²SCAN+rVV10 single point, 2 runs (10 atoms, spin-polarised): 4 s (36 k-points) and 4 s (48 k-points) on 16 vCPUs (AMD EPYC).", "Our DFT code, r²SCAN+rVV10 relaxation, 6 runs (10 atoms): from 3 s (3×3×3 k-mesh, 2 steps) to 9 s (3×3×3 k-mesh, 11 steps) on 16 vCPUs (AMD EPYC), summing to 39 s.", "Our DFT code, r²SCAN+rVV10 single point with band energies, 2 runs (10 atoms, 48 k-points): 4 s (bands at 22 k-points) and 10 s (bands at 113 k-points) on 16 vCPUs (AMD EPYC).", "Together these used 18 vCPU-minutes."]}}